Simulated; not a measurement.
{"material": "amorphous Ga₂O₃", "defect": "Ta in place of Ga", "method": "These results are calculated by density functional theory, in the hybrid HSE06 unless a key names another functional. The film is modelled by 6 periodic cells, with no surface, which were chosen from 8 for a low energy and a wide gap. First the learned potential PET-MAD-S 1.6 quenched them from the melt at about 50 K/ps, with springs to keep hot anions from pairing. r²SCAN then aged each by keeping whichever of over 100 local disturbances lowered it, and r²SCAN+rVV10 relaxed it to zero stress. Plain r²SCAN then relaxed its atoms once more. Each site is a random Ga atom of a cell. The film only relaxes about the defect, and isn't melted or annealed with it, so an impurity that was there during growth may be bonded otherwise. Our plane-wave PAW DFT code relaxed each charge at fixed volume and spin, first in r²SCAN (500 eV) from distorted starts and from the neighbouring charges' structures, and then in HSE06 (450 eV) from the best of those, at the k-point (¼, ¼, ¼), with Γ too for the band edges. Spin–orbit coupling and zero-point motion are left out. Charged cells have Kumagai and Oba's correction, and vertical levels that of Gake et al., both in our own code, with the film's dielectric constants from perturbation theory in r²SCAN, at Γ in one to three of its cells.", "known_error": "In our tests, mostly on vacancies, H and main-group guests in oxides and nitrides, a site's thermodynamic level in HSE06 moved by 0.05 eV in VASP at the same structures (root mean square), by 0.2 in a cell four times as large, and by 0.2 with 60% more starts, which moved a mean of six sites by 0.1. Most hardly moved, and a few by 1 eV or more. Those starts moved HSE06's vertical levels by 0.4 eV, and formation energies in both HSE06 and r²SCAN by 0.2, apart from two sites in Si₃N₄. Where we compared them, HSE06's gaps of such cells lay from about 1.5 eV under measured ones (SiO₂ and AlN) to about 1 over (Nb₂O₅), so whether a level near an edge is in a real film's gap isn't settled.", "check_against_measurements": "In HSE06, eleven vertical levels in amorphous oxides were 0.9 eV from measured absorption, photoemission and detrapping energies (root mean square), which misses our bar of 0.6, though an absorption also has the attraction that these leave out. The error in a change was 1.2 eV, against 2.1 for predicting none. HSE06's thermodynamic levels in two silicate glasses failed against redox potentials in melts: under 80% of pairs were in order, and changes were worse than predicting none. A melt compensates each charge and these cells don't, and the errors follow the defect's charge, by about 1 eV for each unit.", "definitions": "A level is the Fermi level at which two relaxed charges are equal in energy, whatever barrier lies between them. A vertical level keeps the atoms of its first charge, and has no attraction between electron and hole. Each method's edges are its own highest filled and lowest empty levels of the same cell with nothing added. They can be tail states, and they and the film's own traps can lie on the miscoordinated atoms that a fast quench leaves. U is the level at which a charge gains an electron less that at which it loses one. It is given only at sites where every carrier is on or beside the defect, and the spin on the Ta changes in both steps with no bond between anions made or broken, so its mean needn't be the difference of the mean levels. A carrier counts as spread if under about half of it lies in a sphere of 15 atoms' volume. So small a cell can't hold a shallow, hydrogen-like state. A state with no unpaired electron is spin-restricted. Each method has its own state of each charge, which is the lowest that it found, except that one with a spread carrier has to be 0.7 eV lower to count, and one with a carrier trapped elsewhere 0.5 eV. Charges that weren't tried can be lower, as the film itself can trap further carriers. A bond is any contact within 0.45 Å of the covalent radii's sum that no third atom bridges at over 80°. Formation energies have the Fermi level at the method's own valence edge, and exchange atoms with bcc Ta and α-Ga. They leave out what the glass itself gained, where undoing the defect shows a gain. If the Ta held all the change, its formal valence would be the charge plus 3. An atom's spin or share is that in its Voronoi cell.", "charges_tried": ["+2", "+1", "0", "−1"], "site": "4 of 6", "place_angstrom": [4.97, 4.96, 5.73], "bonds_of_the_Ga_that_was_there_in_r2scan": "O at 1.81, O at 1.84, O at 1.84, O at 1.88 Å", "the_host_cells_atoms_by_number_of_bonds_in_r2scan": {"Ga": {"4": 15, "5": 23, "6": 4}, "O": {"3": 53, "4": 10}}, "structure_before_relaxing_made_from_the_r2scan_host": {"lattice_angstrom": [[10.569, -0.073, -0.268], [-0.071, 10.594, 0.08], [-0.266, 0.076, 10.57]], "positions_angstrom": {"Ga1": [5.75, 8.42, 4.75], "Ga2": [0.6, 3.63, 4.98], "Ga3": [1.84, 9.27, 3.07], "Ga4": [3.6, 7.51, 6.93], "Ga5": [6.19, 9.57, 7.2], "Ga6": [1.08, 9.78, 0.24], "Ga7": [9.38, 9.26, 2.07], "Ga8": [5.06, 2.81, 3.34], "Ga9": [3.12, 1.49, 0.92], "Ga10": [7.86, 6.61, 6.37], "Ga11": [5.91, 2.19, 6.37], "Ga12": [7.28, 0.48, 4.23], "Ga13": [10.01, 6.97, 4.43], "Ga14": [1.47, 3.83, 9.96], "Ga15": [7.93, 7.07, 0.19], "Ga16": [7.8, 3.69, 4.24], "Ga17": [5.35, 0.47, 9.79], "Ga18": [3.54, 5.74, 9.87], "Ga19": [9.54, 4.31, 1.7], "Ga20": [6.12, 4.52, 1.06], "Ga21": [9.98, 2.07, 9.99], "Ga22": [9.15, 9.82, 6.56], "Ga23": [0.94, 1.61, 7.55], "Ga24": [0.95, 8.21, 8.66], "Ga25": [3.84, 2.69, 8.31], "Ga26": [8.58, 10.05, 9.67], "Ga27": [7.16, 2.46, 9.34], "Ga28": [0.76, 6.53, 0.89], "Ga29": [4.34, 7.13, 2.34], "Ga30": [9.33, 5.62, 9.03], "Ga31": [4.71, 10.16, 2.38], "Ga32": [2.49, 4.43, 2.23], "Ga33": [7.83, 1.65, 1.48], "Ga34": [2.11, 6.01, 4.49], "Ga35": [7.45, 6.41, 3.06], "Ga36": [10.12, 1.03, 3.78], "Ga37": [6.31, 5.44, 8.51], "Ga38": [8.95, 3.47, 7.28], "Ga39": [2.84, 1.27, 5.24], "Ga40": [1.12, 9.18, 5.79], "Ga41": [4.0, 8.6, 9.93], "O42": [0.43, -0.04, 6.88], "O43": [8.92, 7.64, 2.99], "O44": [-0.41, 0.32, 0.46], "O45": [7.54, 6.81, 8.97], "O46": [5.89, 4.25, 4.35], "O47": [6.12, 6.02, 6.78], "O48": [4.56, 4.07, 2.01], "O49": [2.29, 5.37, 0.38], "O50": [9.59, 3.0, 3.75], "O51": [5.73, 6.98, 3.63], "O52": [3.86, 1.63, 9.93], "O53": [7.19, 0.71, 10.33], "O54": [4.38, 1.34, 2.3], "O55": [2.17, 10.56, 1.52], "O56": [2.04, 2.95, 1.13], "O57": [0.43, 5.53, 5.16], "O58": [4.7, 8.76, 6.19], "O59": [2.31, 4.08, 4.12], "O60": [7.86, 4.58, 2.51], "O61": [4.3, 7.1, 0.54], "O62": [6.68, 6.37, 1.3], "O63": [6.91, 2.1, 3.29], "O64": [10.26, 9.3, 9.02], "O65": [3.53, 6.12, 5.72], "O66": [3.68, 8.76, 2.95], "O67": [2.22, 9.07, 9.74], "O68": [0.75, 8.31, 1.51], "O69": [6.37, 0.44, 5.93], "O70": [5.17, 9.58, 8.74], "O71": [8.52, 0.3, 2.54], "O72": [7.92, 9.82, 7.95], "O73": [8.43, 8.77, 0.51], "O74": [5.74, 1.76, 8.3], "O75": [0.14, 10.06, 3.44], "O76": [9.33, 5.82, 0.39], "O77": [2.75, 1.69, 7.1], "O78": [1.07, 1.89, 9.39], "O79": [8.8, 1.91, 8.52], "O80": [5.22, 4.94, 9.88], "O81": [4.89, 3.67, 7.04], "O82": [0.3, 6.75, 9.53], "O83": [6.77, 2.88, 0.52], "O84": [4.49, 2.01, 4.93], "O85": [3.97, 7.07, 8.64], "O86": [7.25, 8.35, 5.93], "O87": [0.05, 3.09, 6.8], "O88": [1.87, 8.08, 7.09], "O89": [2.86, 4.19, 8.85], "O90": [5.04, 9.78, 0.63], "O91": [2.44, 10.11, 4.85], "O92": [8.91, 0.4, 5.08], "O93": [0.57, 5.19, 2.26], "O94": [6.11, 9.78, 3.55], "O95": [9.38, 2.64, 0.97], "O96": [9.92, 8.24, 5.85], "O97": [7.6, 4.12, 8.68], "O98": [9.11, 5.48, 7.18], "O99": [8.26, 5.86, 4.7], "O100": [1.15, 1.82, 4.69], "O101": [10.25, 3.99, 9.39], "O102": [7.62, 3.04, 6.01], "O103": [1.25, 7.81, 4.33], "O104": [2.91, 6.18, 2.83], "Ta105": [4.97, 4.96, 5.73]}}, "gap_in_hse06_ev": 3.67, "gap_in_r2scan_ev": 2.52, "levels": [{"charges": "+2/+1", "above_valence_edge_in_hse06_ev": 4.08, "below_conduction_edge_in_hse06_ev": -0.4, "notes_on_hse06": ["Here it lies above the conduction edge, so charge +1 is at best metastable."]}, {"charges": "+1/0", "above_valence_edge_in_hse06_ev": 3.69, "below_conduction_edge_in_hse06_ev": -0.02, "notes_on_hse06": ["Here it lies above the conduction edge, so charge 0 is at best metastable."]}, {"charges": "0/−1", "above_valence_edge_in_hse06_ev": null, "below_conduction_edge_in_hse06_ev": null, "notes_on_hse06": ["Here there is no value, as a carrier is spread over the cell at charge −1."]}, {"charges": "+2/0", "above_valence_edge_in_hse06_ev": 3.88, "below_conduction_edge_in_hse06_ev": -0.21, "above_valence_edge_in_r2scan_ev": 3.03, "notes_on_hse06": ["Here it lies above the conduction edge, so charge 0 is at best metastable."]}], "vertical_levels": [{"from_charge": "+1", "to_charge": "+2", "above_valence_edge_in_hse06_ev": 3.02, "below_conduction_edge_in_hse06_ev": 0.66}, {"from_charge": "0", "to_charge": "+1", "above_valence_edge_in_hse06_ev": 1.59, "below_conduction_edge_in_hse06_ev": 2.08}], "u_by_charge_in_hse06_ev": {"+1": -0.39}, "states_in_hse06": [{"charge": "+2", "unpaired_electrons": 0, "lowest_of_the_charges_tried_at_fermi_levels": "throughout the gap", "formation_energy_in_r2scan_ev": -6.16, "correction_included_in_hse06_ev": 0.88, "bonds_of_the_added_Ta": "O at 1.85, O at 1.87, O at 1.90, O at 1.98, O at 2.19, O at 2.52 Å", "unpaired_electrons_tried_in_either_method": [0], "starts": {"HSE06": 1, "r²SCAN": 6}, "largest_force_ev_per_angstrom": 0.029, "relaxed_positions_of_atoms_that_moved_over_0.15_angstrom": {"Ga2": [0.65, 3.71, 5.22], "Ga4": [3.64, 7.72, 7.01], "Ga10": [7.7, 6.48, 6.35], "Ga25": [3.84, 2.58, 8.42], "Ga32": [2.57, 4.55, 1.94], "Ga34": [2.09, 6.23, 4.57], "Ga36": [10.26, 1.12, 3.89], "O46": [5.74, 4.35, 4.32], "O47": [5.95, 5.85, 6.72], "O50": [9.68, 3.01, 3.86], "O58": [4.71, 8.92, 6.22], "O59": [2.68, 4.23, 5.12], "O65": [3.61, 6.47, 5.67], "O71": [8.36, 0.23, 2.51], "O84": [4.52, 2.23, 5.01], "O100": [1.32, 2.04, 4.61], "O104": [3.08, 5.92, 3.04], "Ta105": [4.46, 4.67, 5.62]}}, {"charge": "+1", "unpaired_electrons": 1, "carriers": "on or beside the defect", "correction_included_in_hse06_ev": 0.29, "bonds_of_the_added_Ta": "O at 1.94, O at 1.95, O at 1.96, O at 2.02, O at 2.33, O at 2.34 Å", "atoms_with_most_spin": [{"atom": "Ta105", "spin": 0.58}], "other_minima": [{"uncorrected_energy_over_this_in_hse06_ev": -0.19, "unpaired_electrons": 1, "carriers": "some spread over the cell"}], "unpaired_electrons_tried_in_either_method": [1], "starts": {"HSE06": 2, "r²SCAN": 9}, "largest_force_ev_per_angstrom": 0.042, "relaxed_positions_of_atoms_that_moved_over_0.15_angstrom": {"Ga2": [0.59, 3.72, 5.21], "Ga10": [7.68, 6.47, 6.35], "Ga11": [6.08, 2.15, 6.51], "Ga19": [9.62, 4.22, 1.93], "Ga25": [3.84, 2.55, 8.38], "Ga32": [2.59, 4.53, 1.93], "Ga34": [2.03, 6.19, 4.59], "O47": [5.97, 5.83, 6.71], "O57": [0.34, 5.6, 5.02], "O59": [2.47, 4.25, 5.2], "O65": [3.6, 6.44, 5.6], "O81": [4.88, 3.52, 7.09], "O84": [4.36, 2.34, 4.92], "O100": [1.18, 2.02, 4.56], "O104": [3.05, 5.9, 3.05], "Ta105": [4.36, 4.57, 5.55]}}, {"charge": "0", "unpaired_electrons": 0, "carriers": "on or beside the defect", "formation_energy_in_r2scan_ev": -0.09, "bonds_of_the_added_Ta": "O at 1.90, O at 1.91, O at 1.96, O at 2.01, O at 2.24, O at 2.34, Ga at 3.05 Å", "other_minima": [{"uncorrected_energy_over_this_in_hse06_ev": 0.54, "unpaired_electrons": 2, "carriers": "some away from the defect"}], "unpaired_electrons_tried_in_either_method": [0, 2], "starts": {"HSE06": 2, "r²SCAN": 14}, "largest_force_ev_per_angstrom": 0.036, "relaxed_positions_of_atoms_that_moved_over_0.15_angstrom": {"Ga1": [5.89, 8.28, 4.73], "Ga2": [1.38, 4.0, 5.95], "Ga3": [1.77, 9.5, 3.04], "Ga10": [7.65, 6.55, 6.55], "Ga11": [6.01, 2.09, 6.46], "Ga13": [9.85, 7.04, 4.6], "Ga14": [1.44, 3.76, 10.15], "Ga15": [8.1, 7.04, -0.25], "Ga18": [3.33, 5.78, 9.74], "Ga19": [9.75, 3.91, 2.29], "Ga20": [6.16, 4.61, 0.8], "Ga23": [0.94, 1.64, 7.73], "Ga24": [1.15, 8.22, 8.56], "Ga25": [3.83, 2.64, 8.45], "Ga28": [0.73, 6.52, 1.19], "Ga30": [10.09, 5.65, 8.73], "Ga32": [2.82, 4.51, 2.16], "Ga34": [1.97, 6.45, 4.4], "Ga35": [7.58, 6.42, 2.93], "Ga36": [10.35, 1.22, 4.07], "Ga37": [6.04, 5.37, 8.32], "Ga39": [2.87, 1.43, 5.39], "Ga40": [1.15, 9.37, 5.78], "O42": [0.39, 0.11, 6.89], "O45": [7.15, 6.91, 8.61], "O47": [5.83, 5.89, 6.54], "O48": [4.73, 4.16, 1.84], "O50": [9.47, 2.84, 3.79], "O51": [5.82, 7.03, 3.38], "O56": [2.15, 2.99, 1.27], "O57": [0.51, 5.66, 5.12], "O59": [3.33, 3.94, 3.9], "O60": [8.04, 4.61, 2.69], "O62": [7.08, 6.21, 1.04], "O64": [10.32, 9.07, 9.02], "O65": [3.47, 6.31, 5.52], "O71": [8.19, 0.13, 2.42], "O75": [0.07, 10.35, 3.37], "O76": [9.82, 6.36, -0.24], "O77": [2.76, 1.6, 7.29], "O78": [1.06, 1.82, 9.59], "O80": [5.04, 4.91, 9.75], "O81": [4.75, 3.76, 7.19], "O82": [1.15, 6.43, 8.68], "O84": [4.55, 2.24, 5.19], "O87": [0.05, 3.16, 7.1], "O88": [2.12, 8.48, 7.03], "O89": [2.76, 4.08, 8.96], "O91": [2.38, 10.37, 4.79], "O95": [9.45, 2.53, 1.1], "O96": [10.04, 8.35, 5.93], "O97": [7.37, 4.09, 8.53], "O99": [8.21, 6.08, 4.8], "O100": [1.29, 2.23, 4.88], "O103": [1.18, 8.1, 4.3], "Ta105": [4.35, 4.55, 5.52]}}, {"charge": "−1", "unpaired_electrons": 1, "carriers": "some spread over the cell", "bonds_of_the_added_Ta": "O at 1.90, O at 1.92, O at 1.96, O at 2.02, O at 2.22, O at 2.34, Ga at 3.02 Å", "atoms_with_most_spin": [{"atom": "Ta105", "spin": 0.06}], "other_minima": [{"uncorrected_energy_over_this_in_hse06_ev": 0.43, "unpaired_electrons": 1}], "unpaired_electrons_tried_in_either_method": [1, 3], "starts": {"HSE06": 3, "r²SCAN": 14}, "largest_force_ev_per_angstrom": 0.018, "relaxed_positions_of_atoms_that_moved_over_0.15_angstrom": {"Ga1": [5.89, 8.28, 4.73], "Ga2": [1.4, 3.99, 5.95], "Ga3": [1.77, 9.5, 3.04], "Ga10": [7.65, 6.55, 6.57], "Ga11": [6.02, 2.09, 6.47], "Ga13": [9.84, 7.02, 4.61], "Ga14": [1.44, 3.75, 10.16], "Ga15": [8.09, 7.03, -0.27], "Ga18": [3.3, 5.78, 9.72], "Ga19": [9.74, 3.91, 2.29], "Ga20": [6.14, 4.61, 0.8], "Ga23": [0.94, 1.63, 7.74], "Ga24": [1.15, 8.23, 8.55], "Ga25": [3.83, 2.64, 8.46], "Ga28": [0.72, 6.53, 1.2], "Ga30": [10.11, 5.65, 8.74], "Ga32": [2.8, 4.51, 2.17], "Ga34": [1.96, 6.45, 4.39], "Ga35": [7.58, 6.42, 2.92], "Ga36": [10.35, 1.23, 4.08], "Ga37": [6.02, 5.37, 8.31], "Ga39": [2.88, 1.42, 5.4], "Ga40": [1.15, 9.37, 5.78], "O45": [7.13, 6.91, 8.6], "O47": [5.82, 5.89, 6.53], "O48": [4.71, 4.15, 1.84], "O50": [9.47, 2.86, 3.8], "O51": [5.81, 7.02, 3.38], "O54": [4.31, 1.33, 2.44], "O56": [2.13, 2.98, 1.29], "O57": [0.52, 5.65, 5.14], "O59": [3.33, 3.95, 3.9], "O60": [8.04, 4.6, 2.68], "O62": [7.06, 6.21, 1.03], "O64": [10.31, 9.06, 9.02], "O65": [3.46, 6.31, 5.52], "O71": [8.2, 0.13, 2.43], "O75": [0.08, 10.36, 3.38], "O76": [9.82, 6.36, -0.24], "O77": [2.76, 1.59, 7.29], "O78": [1.06, 1.81, 9.59], "O80": [5.01, 4.91, 9.75], "O81": [4.75, 3.77, 7.22], "O82": [1.17, 6.43, 8.68], "O84": [4.55, 2.25, 5.21], "O87": [0.06, 3.16, 7.1], "O88": [2.12, 8.49, 7.03], "O89": [2.74, 4.07, 8.95], "O91": [2.39, 10.37, 4.8], "O93": [0.53, 5.14, 2.4], "O95": [9.44, 2.52, 1.1], "O96": [10.04, 8.34, 5.94], "O97": [7.36, 4.1, 8.53], "O99": [8.2, 6.04, 4.81], "O100": [1.3, 2.23, 4.89], "O103": [1.18, 8.1, 4.3], "Ta105": [4.34, 4.56, 5.54]}}]}